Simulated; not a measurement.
{"formula": "Sc2MgGa", "space_group": "Fm-3m", "property": "optical response and colour of a metal", "method": {"name": "r²SCAN", "program": "dft", "known_error": "In our tests on 21 metals, its reflectance near 633 nm missed the measured one by 4 percentage points in the median, but by 19 to 28 in copper, TiN and AuAl₂, and in an earlier test by 38 in VN."}, "notes": ["The spectrum is that of independent particles, without local fields or spin–orbit coupling. The free electrons' damping isn't calculated, but taken as 0.1 eV. The transitions between bands are smeared by 0.1 eV, and their lifetimes, which would smooth peaks and dips, are left out.", "A reflectance is a flat surface's at normal incidence, and the colour is that of its mirror reflection in daylight. They and ε are means over polarisations. The film is free-standing and has that mean ε, and the sunlight is AM1.5G. The sphere is far smaller than the wavelength, and a value for a range is a mean over photon energy. The dip is the lowest clear local minimum from 390 to 750 nm, and its place is only rough.", "The lowest plasmon is taken as the first energy at which ε₁ rises through zero with an ε₂ under 2, or under 5 if that zero is sharp. The strongest peak of energy loss can lie far higher. Over 8 eV ε₁ often grazes zero, so the plasmon can be many eV wide, and another zero could have counted. Its energy hasn't been tested against measurement."], "structure": {"cell": {"a": 6.862}, "sites": [["Sc", "8c", 0.25, 0.25, 0.25], ["Mg", "4a", 0, 0, 0], ["Ga", "4b", 0.5, 0.5, 0.5]], "relaxed_in": "r²SCAN", "starting_structure": "a calculated one from the Materials Project"}, "values": {"unscreened_plasma_energy_of_free_electrons_eV": 3.02, "lowest_plasmon_eV": 13.39, "interband_onset_eV": 0.54, "reflectance_percent": {"450 nm": 49, "550 nm": 50, "633 nm": 60, "650 nm": 60}, "permittivity_at_633_nm": {"ε1": -4.9, "ε2": 22}, "dip_in_reflectance": {"wavelength_nm": 390, "reflectance_percent": 46}, "interband_ε2": {"0.5 eV": 0.38, "0.75 eV": 31, "1 eV": 21, "1.25 eV": 36, "1.5 eV": 31, "2 eV": 19, "3 eV": 12, "5 eV": 7.7}, "plasmonic_quality_−ε1/ε2_at_633_nm": 0.23, "colour_CIELAB": {"L*": 78, "a*": 2, "b*": 3, "C*": 4}, "sunlight_absorbed_by_an_opaque_piece_percent": 45, "daylight_through_a_10_nm_film_percent": 25, "absorption_of_a_small_sphere_in_water_um2_per_um3": {"400 to 700 nm": 17, "700 to 1350 nm": 3.9}, "mean_interband_ε2_from_800_to_2500_nm": 26}, "ground_state": {"method": "r²SCAN", "program": "dft", "energy_above_hull_meV_per_atom": 47, "magnetic_order": "none"}, "notes_on_the_results": {"notes": ["The mean ε₁ first rises through zero at 0.48 eV, but with an ε₂ of 8.2 that is too damped to count as a plasmon. The lowest zero that is sharp, or has little loss, is the plasmon at 13.39 eV.", "Up to 8 eV, the mean ε₂ of the transitions between bands has local peaks of 36 at 0.8 eV, 37 at 1.4 eV, 13 at 5.9 eV and 4.3 at 7.0 eV. It first reaches 1 at 0.54 eV. A clear window, in which it stays under 1 just above the plasmon, is looked for only where the plasmon lies under 5 eV.", "Between 0.5 and 5 eV, a small sphere of it in water absorbs with its most prominent peak at 4.28 eV, where its cross-section for each volume is 76 μm² per μm³ and ε is −1.8 + 5.5i. The sphere's plasmon needs ε₁ near −3.5 and a small ε₂."]}, "run_times": {"this_property": ["r²SCAN single point with independent-particle optics (4 atoms, 9×9×9 k-mesh, 57 bands, k·p interpolation between the k-points): 19 s on 4 vCPUs (AMD EPYC)."]}}